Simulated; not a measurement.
{"property": "formation energy and charge levels of a defect in a 2D semiconductor or insulator", "host": "monolayer SnS₂ (1T)", "formula": "SnS2", "defect": "Te on a site of S", "symbol": "Te_S", "series": ["Atoms on a site of S, in monolayer SnS₂, with what is put in changing", "Monolayers with Te on the site of an anion, with the host changing"], "method": "Plane-wave PAW DFT in our DFT code, on a free-standing monolayer that repeats only in its plane, with no symmetry and no vibrations. r²SCAN+rVV10 made 60 rough relaxations in a cell of 36 sites at one k-point, from different sites, remade bonds, random moves and net spins, and from the lowest neutral shapes among 120 relaxations in the learned potential PET-MAD and in another. r²SCAN+rVV10 relaxed the lowest few at each charge in the main cell of 108 sites at Γ, and HSE06, which has no dispersion here, relaxed the lowest few of those, and each charge's shape at the next. r²SCAN+rVV10 also tried HSE06's lowest. rev-vdW-DF2 relaxed only r²SCAN+rVV10's lowest, or failing that HSE06's. Each of these three functionals has its own lattice, which is held. Forces were brought under 0.025 eV/Å. The charges from −2 to +2 were tried. The screened hybrid is a single point on HSE06's structure. It is r²SCAN with a share of exact exchange that follows the sheet's calculated screening, from 13% at short range to 100% at long range. Spin–orbit coupling is only in the values that name it, which are single points with any moment along the normal. Each listed charge's lowest state in the main cell was tested by our DFT code's search for lower electronic states. A charged cell is corrected to a lone defect by our own form of the dielectric-slab correction (after Komsa and others, Phys. Rev. X 4, 031044), with r²SCAN+rVV10's static polarisabilities and the far atoms' potentials.", "lab_check_and_known_error": "This kind missed its lab check for levels, sites and ionisation energies, and passed it for the type of doping. The levels were measured by tunnelling in Mo and W dichalcogenides on substrates, while these sheets are free, and are themselves uncertain by 0.1 to 0.35 eV. With spin–orbit shifts added, HSE06's one-electron levels missed 21 measured depths by 0.30 eV on average (14% of the gap, against a mark of 10%), mostly by being shallower, and ordered 87% of clearly different pairs rightly. Its charge transition levels missed 12 by 0.29 eV (15%), the screened hybrid's by 0.27 (14%), and both ordered only 55% rightly. HSE06 had the measured type of doping in 24 of 26 cases, and the site, shape or spin in 10 of 14, some of them measured on thicker crystals, and two hosts' ionisation energies missed by 3% on average. Before doubtful measurements were set aside those were 25 of 29, 10 of 15 and, for three hosts, 6%. No formation energy was checked against a measurement. In r²SCAN+rVV10, and mostly in Mo and W dichalcogenides, a cell about twice as large moved formation energies and levels by 0.02 eV on average (under 1% of the mean energy or gap), though a shallow carrier's can move by 0.2. In that functional VASP repeated 49 formation energies to 0.02 eV on average (0.7% of their mean size), and 99 levels to under 0.01 eV (0.3% of the gap). In 59 cases from across this kind, a search with three times the starts found an HSE06 state that was over 0.1 eV lower (4% of a typical gap) at 10 of 195 charges, by up to 0.85 eV, though at none in a Mo or W dichalcogenide.", "definitions": "A defect counts as named while its guests stay near their sites and no other atom leaves its own by most of a bond. Other defects of the same atoms, such as swaps, weren't searched in full. Charge transition levels are thermodynamic, between the lowest shapes and spins found at each charge, and include the weakly screened energy of charging a sheet in vacuum. Of the band gaps, only the screened hybrid's and G₀W₀'s have that energy too, so a level just beyond another method's edge (a negative depth) can be inside a free sheet's gap. The screened hybrid's depths can be a few tenths of an eV too large, as its gap is mostly wider than G₀W₀'s and lacks spin–orbit coupling. A substrate or a dielectric would narrow the gap, and make donors and acceptors shallower. A carrier spreads over the cell if its mean weight on the outer half of the atoms is over 60% of that on all. A charge that is only such a carrier isn't counted, and a method that doesn't hold a charge has no value for its levels. A defect that is positive at mid-gap acts as a donor, and one that is negative as an acceptor, while a neutral one may still be a deep trap. There two charges are given where a level lies within 0.1 eV, and a neutral defect's spread carrier counts as given up. The screening length is 2π times the in-plane polarisability. One-electron levels are Kohn–Sham eigenvalues above that method's valence band, aligned by the far atoms with no charge correction. They're among the ten bands on either side of the last filled one, less those that spread over the cell. Without spin or spin–orbit coupling each holds two electrons. HSE06's solid reservoirs have r²SCAN+rVV10's cells, which are scaled to its own minimum unless they hold layers, chains or molecules. In a limit that is rich in one of the host's elements, the monolayer sets the other's, and no further compound is considered. A method in which the monolayer is unstable against its elements has no such limits. Heights count from the bent sheet, and nearest atoms are in Å from the defect's middle, with z along the normal. Moments are Hirshfeld's. A small v is a vacancy.", "notes": ["At the charge -1, HSE06 didn't hold a further electron at the defect.", "At the charge -2, r²SCAN+rVV10 didn't hold a further electron at the defect.", "The charge +3 wasn't tried, and may be stable too."], "host_values": {"lattice_constants_Å": {"HSE06": [3.66], "r²SCAN+rVV10": [3.655], "rev-vdW-DF2": [3.683]}, "bonds_in_HSE06_Å": {"Sn–S": [2.56]}, "band_gap_eV": {"HSE06": 2.52, "screened hybrid": 3.58, "r²SCAN+rVV10": 1.95, "rev-vdW-DF2": 1.48, "r²SCAN+rVV10 with spin–orbit coupling": 1.96, "G₀W₀ from r²SCAN, on HSE06's structure": 3.38}, "valence_band_from_the_vacuum_eV": {"HSE06": -7.44, "screened hybrid": -8.03, "r²SCAN+rVV10": -7.11, "rev-vdW-DF2": -6.95, "r²SCAN+rVV10 with spin–orbit coupling": -7.11}, "static_screening_length_in_r²SCAN+rVV10_Å": 46.2, "carriers_trapped_by_the_perfect_sheet": {"about": "In the same cells and methods, the sheet with no defect was searched for a pair of holes or of electrons that traps itself, from joined atoms and broken bonds, and in HSE06 for a single carrier, from a few distortions. A positive depth means that they are lower trapped than in the band, and a negative one that the state is metastable. No barrier to trapping was calculated, and none of this was checked against a measurement.", "states": [{"carriers": "two holes", "structure_in_HSE06": "Of the host's atoms, these have drawn together: S–S from 3.66 to 2.11 Å. Of the host's atoms, these have drawn apart: S–Sn from 2.56 to 3.73 Å and S–Sn from 2.56 to 3.74 Å. The sheet bends by 0.2 Å across the cell.", "transition": "(+2/0)", "above_the_valence_band_eV": {"HSE06": 0.08, "screened hybrid": 0.51, "r²SCAN+rVV10": -0.37}}]}, "formation_energy_eV_per_formula_unit": {"HSE06": -1.36, "r²SCAN+rVV10": -1.38, "rev-vdW-DF2": -1.11}}, "formation_energy_when_neutral_eV": {"from solid Te (P3_121) and α-S": {"HSE06": 0.7, "r²SCAN+rVV10": 0.8, "rev-vdW-DF2": 0.72}, "on the two limits": "They are lower bounds, since a guest's own compounds with the host's elements may form first, which can raise them by several eV.", "Sn-rich, with Te from solid Te (P3_121)": {"HSE06": 0.02, "r²SCAN+rVV10": 0.11, "rev-vdW-DF2": 0.17}, "S-rich, with Te from solid Te (P3_121)": {"HSE06": 0.7, "r²SCAN+rVV10": 0.8, "rev-vdW-DF2": 0.72}}, "charge_with_the_Fermi_level_at_mid_gap": {"HSE06": "0", "screened hybrid": "0", "r²SCAN+rVV10": "0", "rev-vdW-DF2": "0"}, "charges_stable_within_the_gap": {"HSE06": [2, 0], "screened hybrid": [2, 0]}, "charge_transition_levels": [{"transition": "(+2/+1)", "from_the_vacuum_eV": {"HSE06": -6.95, "screened hybrid": -7.15, "r²SCAN+rVV10": -7.2, "rev-vdW-DF2": -7.1, "r²SCAN+rVV10 with spin–orbit coupling": -7.22}, "above_the_valence_band_eV": {"HSE06": 0.49, "screened hybrid": 0.87, "r²SCAN+rVV10": -0.08, "rev-vdW-DF2": -0.15, "r²SCAN+rVV10 with spin–orbit coupling": -0.11}, "below_the_conduction_band_eV": {"HSE06": 2.03, "screened hybrid": 2.71, "r²SCAN+rVV10": 2.04, "rev-vdW-DF2": 1.64, "r²SCAN+rVV10 with spin–orbit coupling": 2.06}, "notes_on_the_results": {"caution": ["In HSE06 the charge +1 is never the lowest (negative U)."]}}, {"transition": "(+1/0)", "caution": "Some of these results are doubtful; see the notes after them.", "from_the_vacuum_eV": {"HSE06": -7.16, "screened hybrid": -7.24, "r²SCAN+rVV10": -7.1, "rev-vdW-DF2": -7.03, "r²SCAN+rVV10 with spin–orbit coupling": -7.06}, "above_the_valence_band_eV": {"HSE06": 0.28, "screened hybrid": 0.79, "r²SCAN+rVV10": 0.01, "rev-vdW-DF2": -0.08, "r²SCAN+rVV10 with spin–orbit coupling": 0.05}, "below_the_conduction_band_eV": {"HSE06": 2.24, "screened hybrid": 2.8, "r²SCAN+rVV10": 1.94, "rev-vdW-DF2": 1.57, "r²SCAN+rVV10 with spin–orbit coupling": 1.91}, "notes_on_the_results": {"caution": ["In HSE06 the perfect sheet's own level for trapped holes is deeper than this one or within 0.2 eV of it, so in this step the defect holds them little better, if at all. In HSE06 the charge +1 is never the lowest (negative U)."]}}, {"transition": "(+2/0)", "from_the_vacuum_eV": {"HSE06": -7.06, "screened hybrid": -7.2, "r²SCAN+rVV10": -7.15, "rev-vdW-DF2": -7.06, "r²SCAN+rVV10 with spin–orbit coupling": -7.14}, "above_the_valence_band_eV": {"HSE06": 0.38, "screened hybrid": 0.83, "r²SCAN+rVV10": -0.04, "rev-vdW-DF2": -0.12, "r²SCAN+rVV10 with spin–orbit coupling": -0.03}, "below_the_conduction_band_eV": {"HSE06": 2.14, "screened hybrid": 2.75, "r²SCAN+rVV10": 1.99, "rev-vdW-DF2": 1.6, "r²SCAN+rVV10 with spin–orbit coupling": 1.99}}], "agreement_of_the_methods": "HSE06, r²SCAN+rVV10 and rev-vdW-DF2 agree on the sign of the formation energy from the elements, and span 0.10 eV, or 13% of the largest. HSE06, screened hybrid, r²SCAN+rVV10 and rev-vdW-DF2 agree on its charge at mid-gap. From the vacuum, the 4 functionals' (+2/+1) levels span 0.25 eV, or 10% of HSE06's gap. From the vacuum, the 4 functionals' (+1/0) levels span 0.21 eV, or 8% of HSE06's gap. From the vacuum, the 4 functionals' (+2/0) levels span 0.14 eV, or 6% of HSE06's gap.", "states": [{"charge": 2, "method": "HSE06", "net_spin_μB": 0, "structure": "One Te lies 0.78 Å outwards and 0.61 Å sideways from a site of S, with 1 S at 2.46 Å and 2 Sn at 2.94 and 3.07 Å. From it, that site's other neighbours are 1 Sn at 3.82 Å. Of the host's atoms, these have drawn apart: S–Sn from 2.56 to 3.62 Å. The sheet bends by 0.2 Å across the cell.", "Bader_charges_e": ["Te +0.08"], "one_electron_levels_in_the_gap_eV": {"HSE06": ["0.21: filled, 56% on S, 36% on Te, 9% on Sn"], "r²SCAN+rVV10 with spin–orbit coupling": ["0.16 (×2): filled"]}, "charge_correction_eV": 2.44, "nearest_atoms": ["Te 0.00 0.00 2.24", "S -2.41 0.05 1.76", "Sn 0.57 -2.09 0.25", "Sn -1.29 1.29 -0.23", "Sn 2.59 1.30 -0.25", "S 2.30 -0.93 -1.28", "S -1.20 -0.98 -1.30", "S -1.24 -3.27 1.63", "S 4.16 0.22 1.44", "S 2.37 3.25 1.31", "S 0.61 2.21 -1.57", "S -1.26 3.32 1.27", "S 2.45 -3.06 1.60"], "next_states_found": [{"higher_by_eV": {"HSE06": 0.8}, "net_spin_μB": 2, "structure": "One Te lies 0.84 Å outwards and 0.11 Å sideways from a site of S, with 3 Sn at 3.28, 3.33 and 3.42 Å."}]}, {"charge": 1, "method": "HSE06", "net_spin_μB": 1, "structure": "One Te lies 0.62 Å outwards and 0.10 Å sideways from a site of S, with 2 Sn at 2.92 Å. From it, that site's other neighbours are 1 Sn at 3.35 Å.", "largest_moments_μB": ["Te 0.68"], "Bader_charges_e": ["Te -0.20"], "one_electron_levels_in_the_gap_eV": {"HSE06": ["0.12: up, filled, 70% on S, 22% on Te, 8% on Sn", "0.23: down, filled, 63% on S, 28% on Te, 9% on Sn", "1.23: down, empty, 55% on Te, 35% on S, 11% on Sn"], "r²SCAN+rVV10 with spin–orbit coupling": ["0.16 (×2): filled", "0.61: empty"]}, "charge_correction_eV": 0.62, "nearest_atoms": ["Te 0.00 0.00 2.08", "Sn -1.81 1.15 0.09", "Sn 0.09 -2.14 0.08", "Sn 2.06 1.19 -0.29", "S -1.72 -0.99 -1.31", "S 0.03 2.12 -1.44", "S 1.85 -1.03 -1.45", "S 1.91 3.13 1.36", "S 3.66 0.09 1.35", "S -1.75 -3.15 1.54", "S -3.61 0.06 1.55", "S 1.96 -3.17 1.45", "S -1.77 3.28 1.46"], "next_states_found": [{"higher_by_eV": {"HSE06": 0.81}, "net_spin_μB": 1, "structure": "One Te lies 0.79 Å outwards and 0.75 Å sideways from a site of S, with 1 S at 2.44 Å and 2 Sn at 2.94 and 3.06 Å. From it, that site's other neighbours are 1 Sn at 4.00 Å. Of the host's atoms, these have drawn apart: S–Sn from 2.56 to 3.58 Å. The sheet bends by 0.2 Å across the cell."}]}, {"charge": 0, "method": "HSE06", "net_spin_μB": 0, "structure": "One Te lies 0.49 Å outwards from a site of S, with 3 Sn at 2.87 Å.", "Bader_charges_e": ["Te -0.43"], "one_electron_levels_in_the_gap_eV": {"HSE06": ["0.26 (×2): filled, 64% on S, 27% on Te, 10% on Sn"], "r²SCAN+rVV10 with spin–orbit coupling": ["0.18 (×2): filled", "0.30 (×2): filled"]}, "nearest_atoms": ["Te 0.00 0.00 2.04", "Sn 0.00 -2.16 0.16", "Sn -1.88 1.08 0.16", "Sn 1.87 1.08 0.16", "S 0.00 2.08 -1.29", "S -1.80 -1.04 -1.29", "S 1.80 -1.04 -1.29", "S -1.87 3.24 1.54", "S 3.74 0.00 1.54", "S 1.87 3.24 1.54", "S 1.87 -3.24 1.54", "S -1.88 -3.24 1.54", "S -3.75 0.00 1.54"]}], "run_times": ["r²SCAN+rVV10 single point in our DFT code (36 atoms): 12 s on 4 vCPUs (AMD EPYC).", "r²SCAN+rVV10 rough relaxations of the search, up to eight in turn, in our DFT code, 16 runs (36 atoms): 26 to 1,112 s each on 4 vCPUs (AMD EPYC, Intel Xeon).", "relaxations with a learned potential, and not DFT (36 atoms): 8 s on one shared H100.", "relaxations with the learned potential PET-MAD, and not DFT (36 atoms): 73 s on 16 vCPUs (AMD EPYC).", "r²SCAN+rVV10 single point in our DFT code, 5 runs (108 atoms): 27 to 99 s each on 16 vCPUs (AMD EPYC).", "r²SCAN+rVV10 relaxation in our DFT code, 7 runs (108 atoms): 58 to 227 s each on 16 vCPUs (AMD EPYC, AMD EPYC 9755, Intel Xeon).", "HSE06 single point in our DFT code (108 atoms): 14 s on one H100.", "HSE06 relaxation in our DFT code, 6 runs (108 atoms): 12 to 38 s each on one H200.", "HSE06 relaxation in our DFT code, 2 runs (108 atoms): 12 to 17 s each on one H100.", "HSE06 search for a lower electronic state in our DFT code, 3 runs (108 atoms): 27 to 36 s each on one H200.", "r²SCAN+rVV10 search for a lower electronic state in our DFT code, 3 runs (108 atoms): 140 to 193 s each on 16 vCPUs (AMD EPYC, Intel Xeon).", "screened hybrid single point in our DFT code (108 atoms): 26 s on one H200.", "screened hybrid single point with a search for a lower electronic state in our DFT code, 3 runs (108 atoms): 30 to 76 s each on one H200.", "rev-vdW-DF2 single point in our DFT code (108 atoms): 23 s on 16 vCPUs (AMD EPYC).", "rev-vdW-DF2 relaxation with a search for a lower electronic state in our DFT code, 3 runs (108 atoms): 58 to 199 s each on 16 vCPUs (AMD EPYC).", "r²SCAN+rVV10 spin–orbit single point in our DFT code (108 atoms): 13 s on one H200.", "r²SCAN+rVV10 spin–orbit single point with a search for a lower electronic state in our DFT code, 3 runs (108 atoms): 10 to 22 s each on one H200."]}